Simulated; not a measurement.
{"formula": "Ca(BF4)2", "space_group": "R-3", "property": "refractive index and optical absorption", "method": {"name": "r²SCAN+rVV10 by independent particles, moved to HSE06's gap, without excitons, local fields, phonons or spin–orbit coupling", "program": "dft", "known_error": "In our tests on 54 crystals with direct gaps over 1.2 eV, it missed the refractive index measured below the gap by 3% on average, while Abbe numbers were about a quarter too high, and absorption near the edge was often only half the measured."}, "notes": ["The onsets rest on HSE06's gap, which is too narrow in such halides, and leave out excitons, which lower a real edge and so take back part of that error. In our tests on five, that gap lay from 1.5 eV under the measured edge of absorption to 0.3 above it.", "The remaining notes are on the crystal's structure and ground state.", "The gap of a halide in r²SCAN+rVV10 is typically 25 to 35% too narrow, by our tests."], "caution": "The crystal's structure or ground state is in some doubt; see the notes after the results.", "structure": {"cell": {"a": 6.226, "c": 10.887}, "sites": [["Ca", "3a", 0, 0, 0], ["B", "6c", 0, 0, 0.3424], ["F", "6c", 0, 0, 0.2122], ["F", "18f", 0.0742, 0.2388, 0.6151]], "relaxed_in": "r²SCAN+rVV10", "starting_structure": "a calculated one from the Alexandria database"}, "values": {"refractive_index_at_long_wavelengths": 1.39, "electronic_permittivity": 1.92, "refractive_index_at_589_nm": 1.39, "birefringence_at_long_wavelengths": 0.003, "birefringence_at_589_nm": 0.003, "abbe_number": 150, "onset_of_direct_absorption_at_1_per_μm_eV": 11.24, "onset_above_band_gap_eV": 0.24, "onset_of_direct_absorption_at_10_per_μm_eV": 11.76, "direct_absorption_at_589_nm_per_μm": 0, "efficiency_of_an_ideal_solar_cell_0.5_μm_thick_by_direct_absorption_percent": 0.0}, "measured": ["Measured on Ca(BF4)2 (Pbca): refractive index 1.36 (single crystal, at 589 nm, middle principal value).", "Measured on Ca(BF4)2 (Pbca): size of the birefringence 0.002 (single crystal, at 589 nm)."], "ground_state": {"method": "r²SCAN+rVV10", "program": "dft", "energy_above_hull_meV_per_atom": 22, "magnetic_order": "none"}, "notes_on_the_results": {"notes": ["Every transition is moved up by 1.60 eV, which makes the least direct gap 11.00 eV, as in HSE06. That is also its band gap.", "The transition across r²SCAN+rVV10's least direct gap, at Γ, is forbidden or nearly so: its Kane energy 2|p|²/m is under 0.01 eV. The first transition at that point whose mean Kane energy is 1 eV or more lies 0.77 eV higher.", "The polarisations' onsets lie close together: their spread, from where one reaches 1 per μm to where all do, is 0.02 eV.", "Up to 18 eV, the mean ε₂, smoothed by 0.1 eV, has peaks of 1.6 at 12.9 eV, 1.2 at 13.5 eV, 1.2 at 14.2 eV and 1.4 at 16.9 eV.", "The remaining notes are on the crystal's structure and ground state.", "The crystal's relaxation began in space group P-1 with 11 atoms in the primitive cell, and ended within 0.03 Å of the higher symmetry of space group R-3.", "The crystal's strongest bonds, judged by their lengths, formed layers before its relaxation, and now form a three-dimensional network.", "The crystal lies 22 meV per atom above another structure of this formula, in space group Pbca."]}, "run_times": {"this_property": ["HSE06 single point with band energies (11 atoms, 45 k-points, bands at 7 k-points): 15 s on 16 vCPUs (Intel Xeon).", "r²SCAN+rVV10 single point with independent-particle optics (11 atoms, 150 k-points, 78 bands, k·p interpolation between the k-points): 93 s on 4 vCPUs (Intel Xeon).", "r²SCAN+rVV10 single point with independent-particle optics (11 atoms, 150 k-points, 1 k-point for the optics, 31 empty bands): 39 s on 4 vCPUs (Intel Xeon).", "Together these used 13 vCPU-minutes."]}}